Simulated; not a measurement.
{"series": "Guests put into the same voids of amorphous Ta₄₀W₃₅Si₂₅, in which only the guest changes", "guest": "Pt", "host": "amorphous Ta₄₀W₃₅Si₂₅", "what": "One extra Pt atom, put in turn into each cell's roomiest void and the roomiest that lies 4.5 Å or more from that, and the lowest way that was found out of the place in which it comes to rest. That can be the site of a host atom, which it has pushed away. These are single hops, often uphill or with neighbours moving too, and not a path across the film.", "method": "Plane-wave PAW DFT in our DFT code, in neutral cells at the host's own lattice, with a Gaussian smearing of 0.1 eV and no vibrational terms. r²SCAN relaxed the atoms to about 0.025 eV/Å, and ran climbing-image elastic bands to 0.06, at the one k-point (¼, ¼, ¼) and without the program's default test that a top has only one unstable direction. Its energies are single points with a search for lower electronic states, on a shifted 2×2×2 mesh, with a smooth cutoff centred on 570 eV, and are extrapolated to no smearing. PBEsol and RPBE have the same structures, scaled to the host's volume in that functional, with no relaxation or search of their own, so a very low barrier can come out negative. They start from r²SCAN's state, or for a foreign guest from V to Ni afresh, with a moment on it.", "search": "The learned potential PET-MAD-S 1.6 let the guest fall, up to six times, to any lower state that it found within 2 Å or behind a barrier under 0.3 eV. It then pulled it in up to 16 directions until it rested in a well 2 Å or more away, and relaxed up to six of those paths. r²SCAN ran up to four of the lowest. From r²SCAN's start, another learned potential then made bands to up to 32 points around the guest, and r²SCAN ran up to three of the lowest. Where r²SCAN met a lower start, both searches proposed again from there, for up to six rounds in all. r²SCAN's lowest band from the last start that moves the guest 1.8 Å or more is given, with any that ends in a well preferred. In 1 of the voids a like guest's result pointed to a much lower path or site, so its path, or its whole structure with this guest in its place, was tried too, with more rounds from any lower start. ", "definitions": "The solution energy is the cell's with the guest, less the host's and that of an atom of the guest's element. Where the host relaxed to a lower state once the guest was taken out, that state is the reference (host_settled_by_eV). The barrier is the path's top over its start, and the top over the element is the sum of those two. Any settling of the glass along the path counts in its top and end. An element's reference is its crystal, relaxed in each functional: face-centred cubic Pt. A rate is (kT/h) exp(−barrier/kT), with that prefactor assumed, for a guest that is already at the start. It ignores the hop back, and so is no rate of diffusion. Neighbours lie within 0.45 Å of the sum of the two covalent radii. Charges and volumes are Bader's, and are null where the program warned of unstable basins at or beside the guest, and for Be, whose charges proved erratic. Moments are Hirshfeld's, and in a host that is otherwise no magnet a small one on the cell alone may be an artefact. atoms_near lists those within 3.6 Å of the guest, by their x, y and z from it in Å. band is at the one k-point, and gives each image's distance of the guest from its start in Å, and its energy in eV. Of the other bands, an unfinished one was usually stopped as too high, so its top is no saddle, and one to no well ends under 0.05 eV below its top. band's_warnings are the program's own codes. estimated_change_at_a_relaxed_volume_eV comes from the pressures and the bulk modulus, and isn't included in any value.", "lab_check": "This missed its check. It rests on three loose measurements of Cu's activation energy, with a mark of 25% on average. The last probably includes the energy of solution, and our mean top over the element is 58% under it. We found no value that we could use for amorphous Ta–N, Ta–Si–N, Ti–Si–N, W–N or a carbide. In 32 scored cases in metallic glasses the same barrier was on average 53% off, and too low in all. So these single hops' barriers and rates shouldn't be taken for those of long-range diffusion. No solution energy was checked.", "known_errors": "Sites differ, so in nitrides and carbides a case's mean solution energy has a standard error of about 0.24 eV (34% of its typical size), and its mean barrier one of 0.23 eV (18%). In other hosts those are 0.16 eV (26%) and 0.18 eV (16%). A missed path leaves a barrier too high, and a missed site leaves a solution energy too high and usually its barrier too low. A settling of the glass that no run exposed counts as binding, and leaves a solution energy too low. The later rounds of the search lowered the first round's top by over 0.1 eV in 161 of 791 voids. In 5% of hops the motion across the top is chiefly the host's, so the barrier of the guest's own step may differ. In 15 cases, a search twice as hard from another seed moved 90 solution energies by a mean of 0.24 eV (31% of their mean size): 22 down and 14 up by over 0.1 eV, and at worst by 2.0. It moved 88 barriers by a mean of 0.29 eV (22% of their mean size): 22 down and 24 up by over 0.1 eV, and at worst by 2.5. It moved those 15 cases' mean barriers by a mean of 0.16 eV (12% of their mean size). Going from the one k-point to the mesh moved 1309 barriers of voids and vacancies by a mean of 0.05 eV (5% of their mean size), and a 3×3×3 mesh then moved 16 voids' barriers by a mean of 0.02 eV (1% of their mean size). VASP's r²SCAN, on the same structures, differed from 23 barriers by a mean of 0.005 eV (0.5% of their mean size). The test of a top's order left 13 voids' barriers unchanged, 12 of them in metallic glasses. Three more, in trial cells of nitrides, gave no comparison, as the repeat found a lower start. No larger cell was tried.", "the_host": {"cells": "3 periodic cells with no surface, chosen from four or five for a low energy and no strong Bragg peak, though so small a cell can be partly ordered or demixed. Learned potentials quenched them from the melt (NEP89, under 1 GPa, at about 4 and 60 K/ps). The learned PET-MAD-S 1.6 annealed each briefly and kept whichever of 570 or more local disturbances, swaps of unlike atoms among them, lowered it, and r²SCAN relaxed it to about zero stress. Such a glass can still settle further, and a deposited film can be more porous, less pure or crystalline.", "atoms_in_a_cell": {"Si": 25, "Ta": 40, "W": 35}, "in_r²SCAN_without_spin": {"density_g_cm3": 14.7, "one_cell's_rough_bulk_modulus_GPa": 240, "states_at_the_Fermi_level_per_eV_and_atom": 0.52, "mean_Bader_charges_e": {"Si": -0.92, "Ta": 0.78, "W": -0.23}}}, "over_the_voids": {"solution_energy_eV": {"count": 6, "mean": {"r²SCAN": -0.37, "PBEsol": -0.35, "RPBE": -0.29}, "r²SCAN's_range": [-0.67, -0.15], "r²SCAN's_standard_error": 0.08, "methods'_agreement_beyond_0.05_eV": {"on_each_member's_sign": {"agree": 6, "disagree": 0}, "on_each_pair's_order": {"agree": 12, "disagree": 0, "too_close_to_tell": 3}}}, "barrier_eV": {"count": 6, "mean": {"r²SCAN": 1.33, "PBEsol": 1.31, "RPBE": 1.23}, "r²SCAN's_range": [0.46, 1.67], "r²SCAN's_standard_error": 0.19, "methods'_agreement_beyond_0.05_eV": {"on_each_member's_sign": {"agree": 6, "disagree": 0}, "on_each_pair's_order": {"agree": 11, "disagree": 0, "too_close_to_tell": 4}}}, "top_over_the_element_eV": {"count": 6, "mean": {"r²SCAN": 0.96, "PBEsol": 0.96, "RPBE": 0.94}, "r²SCAN's_range": [0.09, 1.42], "r²SCAN's_standard_error": 0.23, "methods'_agreement_beyond_0.05_eV": {"on_each_member's_sign": {"agree": 6, "disagree": 0}, "on_each_pair's_order": {"agree": 13, "disagree": 1, "too_close_to_tell": 1}}}}, "voids": [{"cell": 1, "solution_energy_eV": {"r²SCAN": -0.36, "PBEsol": -0.27, "RPBE": -0.23}, "barrier_eV": {"r²SCAN": 0.46, "PBEsol": 0.43, "RPBE": 0.43}, "top_over_the_element_eV": {"r²SCAN": 0.09, "PBEsol": 0.17, "RPBE": 0.19}, "end_over_start_eV": {"r²SCAN": -0.01, "PBEsol": -0.05, "RPBE": -0.01}, "log10_of_the_hop's_rate_per_s": {"100 °C": {"r²SCAN": 6.7, "PBEsol": 7.0, "RPBE": 7.1, "spread": 0.4}, "400 °C": {"r²SCAN": 9.7, "PBEsol": 9.9, "RPBE": 9.9, "spread": 0.2}}, "in_r²SCAN": {"start's_distance_from_the_void_Å": 0.8, "at_the_start": {"neighbours": {"Si": {"count": 2, "shortest_Å": 2.28, "mean_Å": 2.32}, "Ta": {"count": 6, "shortest_Å": 2.53, "mean_Å": 2.99}, "W": {"count": 3, "shortest_Å": 2.6, "mean_Å": 2.73}}, "charge_e": -1.94, "volume_Å³": 20.4, "moment_μB": 0.0, "atoms_near": "Si 1.11 1.98 0.20; Si -0.86 -2.18 -0.21; Ta 2.27 -0.77 0.83; W -1.09 0.25 -2.35; W -2.65 -0.42 -0.18; W 0.75 1.08 2.59; Ta 0.98 -1.70 -2.14; Ta -1.57 2.43 0.29; Ta -0.75 -1.53 2.42; Ta 2.37 0.77 -1.94; Si -2.22 0.63 2.23; Ta 0.17 2.77 -2.10"}, "host_atoms_displaced_over_1_Å_at_the_start": {}, "rise_in_the_cell's_pressure_on_insertion_GPa": 2.26, "estimated_change_at_a_relaxed_volume_eV": {"solution_energy": -0.11, "barrier": -0.01}, "at_the_top": {"neighbours": {"Si": {"count": 2, "shortest_Å": 2.35, "mean_Å": 2.44}, "Ta": {"count": 4, "shortest_Å": 2.53, "mean_Å": 2.78}, "W": {"count": 3, "shortest_Å": 2.63, "mean_Å": 2.75}}, "charge_e": -1.7, "volume_Å³": 20.8, "moment_μB": 0.0, "atoms_near": "Si 1.18 2.02 -0.17; Ta 2.40 -0.49 0.63; Si -1.55 -2.01 -0.19; W -2.59 0.18 -0.45; W -0.88 0.68 -2.50; Ta -0.61 -1.24 2.37; Ta 0.96 -1.38 -2.19; W 0.94 1.33 2.38; Ta -1.42 2.74 0.08; Si -2.10 1.00 2.08; Ta 2.56 1.06 -2.22"}, "moving_most_across_the_top": "Si, 2.5 Å from the guest", "at_the_end": {"neighbours": {"Si": {"count": 3, "shortest_Å": 2.3, "mean_Å": 2.56}, "Ta": {"count": 5, "shortest_Å": 2.61, "mean_Å": 2.79}, "W": {"count": 2, "shortest_Å": 2.81, "mean_Å": 2.98}}, "charge_e": -1.7, "volume_Å³": 21.1, "moment_μB": 0.0}, "jump_Å": 2.13, "neighbours_left_behind": 5, "other_atoms_that_moved_over_1_Å": ["Si 1.6"], "band": [[0.0, 0.0], [0.2, 0.19], [0.4, 0.55], [0.6, 0.48], [0.8, 0.37], [1.2, 0.21], [1.6, 0.19], [2.0, 0.04], [2.1, -0.03]], "other_bands'_tops_eV": ["0.55", "0.55", "0.55", "1.60 (unfinished)"], "moved_with_spin": false, "rise_in_the_cell's_pressure_from_start_to_top_GPa": 0.15}}, {"cell": 1, "took_the_site_of_a_host_atom": "Ta", "solution_energy_eV": {"r²SCAN": -0.46, "PBEsol": -0.39, "RPBE": -0.34}, "barrier_eV": {"r²SCAN": 1.62, "PBEsol": 1.62, "RPBE": 1.46}, "top_over_the_element_eV": {"r²SCAN": 1.16, "PBEsol": 1.23, "RPBE": 1.12}, "end_over_start_eV": {"r²SCAN": 0.04, "PBEsol": 0.01, "RPBE": 0.01}, "log10_of_the_hop's_rate_per_s": {"100 °C": {"r²SCAN": -9.0, "PBEsol": -9.1, "RPBE": -6.8, "spread": 2.3}, "400 °C": {"r²SCAN": 1.0, "PBEsol": 1.0, "RPBE": 2.2, "spread": 1.2}}, "in_r²SCAN": {"start's_distance_from_the_void_Å": 1.8, "at_the_start": {"neighbours": {"Si": {"count": 2, "shortest_Å": 2.36, "mean_Å": 2.4}, "Ta": {"count": 4, "shortest_Å": 2.6, "mean_Å": 2.84}, "W": {"count": 4, "shortest_Å": 2.67, "mean_Å": 2.92}}, "charge_e": -1.64, "volume_Å³": 21.1, "moment_μB": 0.0, "atoms_near": "Si 0.87 -2.11 -0.61; Si 1.23 1.51 1.48; Ta -1.59 1.21 -1.66; W -0.54 -0.04 2.61; Ta 2.74 0.22 -0.36; W -1.37 2.38 1.00; W -0.84 -2.41 1.47; Ta -2.85 -0.32 0.74; Ta 1.33 2.49 -1.12; W 1.38 -0.77 -2.72; Si 1.61 -2.06 2.34; Si -2.89 -0.95 -1.87"}, "host_atoms_displaced_over_1_Å_at_the_start": {"Si": 1, "Ta": 1}, "rise_in_the_cell's_pressure_on_insertion_GPa": 1.81, "estimated_change_at_a_relaxed_volume_eV": {"solution_energy": -0.07, "barrier": -0.06}, "at_the_top": {"neighbours": {"Si": {"count": 3, "shortest_Å": 2.24, "mean_Å": 2.47}, "Ta": {"count": 2, "shortest_Å": 2.52, "mean_Å": 2.57}, "W": {"count": 4, "shortest_Å": 2.66, "mean_Å": 2.99}}, "charge_e": -1.68, "volume_Å³": 20.8, "moment_μB": 0.0, "atoms_near": "Si 0.02 -1.98 -1.03; Si 0.43 2.09 1.17; Ta -1.66 1.15 -1.51; Ta 2.29 1.10 -0.61; W -1.26 0.48 2.29; Si 0.92 -1.59 2.03; W -1.65 -2.00 1.24; W 0.78 -0.40 -2.88; W 2.77 -1.60 -1.18; W 1.27 0.71 3.26"}, "moving_most_across_the_top": "the guest", "at_the_end": {"neighbours": {"Si": {"count": 3, "shortest_Å": 2.27, "mean_Å": 2.37}, "Ta": {"count": 4, "shortest_Å": 2.55, "mean_Å": 2.84}, "W": {"count": 5, "shortest_Å": 2.82, "mean_Å": 2.99}}, "charge_e": -2.06, "volume_Å³": 20.2, "moment_μB": 0.0}, "jump_Å": 1.98, "neighbours_left_behind": 3, "other_atoms_that_moved_over_1_Å": ["Ta 1.7", "Si 1.1"], "band": [[0.0, 0.0], [0.1, 0.14], [0.2, 0.51], [0.6, 1.23], [0.9, 1.6], [1.4, 1.02], [1.8, 0.28], [2.0, 0.06]], "other_bands'_tops_eV": ["1.71", "1.95", "1.92 (unfinished)", "1.99 (unfinished)"], "moved_with_spin": false, "rise_in_the_cell's_pressure_from_start_to_top_GPa": 0.65}}, {"cell": 2, "solution_energy_eV": {"r²SCAN": -0.15, "PBEsol": -0.1, "RPBE": -0.11}, "barrier_eV": {"r²SCAN": 1.53, "PBEsol": 1.49, "RPBE": 1.39}, "top_over_the_element_eV": {"r²SCAN": 1.38, "PBEsol": 1.39, "RPBE": 1.29}, "end_over_start_eV": {"r²SCAN": 1.35, "PBEsol": 1.32, "RPBE": 1.25}, "log10_of_the_hop's_rate_per_s": {"100 °C": {"r²SCAN": -7.7, "PBEsol": -7.2, "RPBE": -5.9, "spread": 1.8}, "400 °C": {"r²SCAN": 1.7, "PBEsol": 2.0, "RPBE": 2.7, "spread": 1.0}}, "in_r²SCAN": {"start's_distance_from_the_void_Å": 0.5, "at_the_start": {"neighbours": {"Si": {"count": 2, "shortest_Å": 2.32, "mean_Å": 2.35}, "Ta": {"count": 5, "shortest_Å": 2.59, "mean_Å": 2.76}, "W": {"count": 3, "shortest_Å": 2.5, "mean_Å": 2.83}}, "charge_e": -2.04, "volume_Å³": 20.0, "moment_μB": 0.0, "atoms_near": "Si -0.42 1.35 -1.83; Si -1.56 -1.44 1.09; W -1.02 1.10 2.00; Ta 2.20 0.26 -1.34; Ta -1.40 -1.23 -1.90; Ta 1.10 -0.95 2.29; Ta 0.66 -2.70 -0.38; W 1.75 1.82 1.35; Ta -2.70 1.31 -0.42; W -0.44 3.09 0.24; Si 0.97 -1.73 -2.83"}, "host_atoms_displaced_over_1_Å_at_the_start": {}, "rise_in_the_cell's_pressure_on_insertion_GPa": 2.3, "estimated_change_at_a_relaxed_volume_eV": {"solution_energy": -0.11, "barrier": -0.06}, "at_the_top": {"neighbours": {"Si": {"count": 1, "shortest_Å": 2.44, "mean_Å": 2.44}, "Ta": {"count": 3, "shortest_Å": 2.45, "mean_Å": 2.85}, "W": {"count": 5, "shortest_Å": 2.56, "mean_Å": 2.68}}, "charge_e": -1.58, "volume_Å³": 19.7, "moment_μB": 0.0, "atoms_near": "Si -1.51 0.43 -1.87; Ta 1.05 -0.77 -2.07; W 1.00 1.35 1.93; W -2.06 0.21 1.53; W 2.36 -1.13 0.53; Ta -0.06 -1.87 1.96; W 0.47 2.10 -1.79; W -1.52 2.37 -0.04; Ta 2.95 1.57 -0.56; Si -2.59 -2.23 0.66; Ta -0.40 -3.41 -0.81"}, "moving_most_across_the_top": "the guest", "at_the_end": {"neighbours": {"Si": {"count": 1, "shortest_Å": 2.64, "mean_Å": 2.64}, "Ta": {"count": 4, "shortest_Å": 2.54, "mean_Å": 2.92}, "W": {"count": 5, "shortest_Å": 2.43, "mean_Å": 2.61}}, "charge_e": -1.48, "volume_Å³": 19.2, "moment_μB": 0.0}, "jump_Å": 2.03, "neighbours_left_behind": 4, "other_atoms_that_moved_over_1_Å": ["W 1.5"], "band": [[0.0, 0.0], [0.2, 0.26], [0.4, 0.79], [0.9, 1.31], [1.4, 1.63], [1.8, 1.55], [1.9, 1.5], [2.0, 1.47]], "other_bands'_tops_eV": ["1.63", "1.73", "2.68 (unfinished)", "3.08 (unfinished)"], "moved_with_spin": false, "rise_in_the_cell's_pressure_from_start_to_top_GPa": 0.55}}, {"cell": 2, "solution_energy_eV": {"r²SCAN": -0.18, "PBEsol": -0.17, "RPBE": -0.14}, "barrier_eV": {"r²SCAN": 1.6, "PBEsol": 1.57, "RPBE": 1.44}, "top_over_the_element_eV": {"r²SCAN": 1.42, "PBEsol": 1.41, "RPBE": 1.3}, "end_over_start_eV": {"r²SCAN": 0.62, "PBEsol": 0.6, "RPBE": 0.52}, "log10_of_the_hop's_rate_per_s": {"100 °C": {"r²SCAN": -8.7, "PBEsol": -8.3, "RPBE": -6.5, "spread": 2.2}, "400 °C": {"r²SCAN": 1.2, "PBEsol": 1.4, "RPBE": 2.4, "spread": 1.2}}, "in_r²SCAN": {"start's_distance_from_the_void_Å": 0.4, "at_the_start": {"neighbours": {"Si": {"count": 3, "shortest_Å": 2.41, "mean_Å": 2.53}, "Ta": {"count": 6, "shortest_Å": 2.53, "mean_Å": 2.84}, "W": {"count": 1, "shortest_Å": 2.6, "mean_Å": 2.6}}, "charge_e": -1.84, "volume_Å³": 20.6, "moment_μB": 0.0, "atoms_near": "Si 1.69 -1.13 -1.29; Ta -1.55 1.29 -1.53; Si -0.50 2.37 0.92; W 2.24 1.30 0.26; Si -2.49 -0.75 -0.18; Ta -1.48 0.15 2.22; Ta -0.29 -2.68 0.33; Ta 1.85 -1.03 1.89; Ta -0.71 -1.57 -2.43; Ta 1.20 0.99 -2.94; Si 0.63 2.99 -1.41"}, "host_atoms_displaced_over_1_Å_at_the_start": {}, "rise_in_the_cell's_pressure_on_insertion_GPa": 2.41, "estimated_change_at_a_relaxed_volume_eV": {"solution_energy": -0.12, "barrier": -0.06}, "at_the_top": {"neighbours": {"Si": {"count": 3, "shortest_Å": 2.43, "mean_Å": 2.64}, "Ta": {"count": 6, "shortest_Å": 2.48, "mean_Å": 2.92}, "W": {"count": 2, "shortest_Å": 2.55, "mean_Å": 2.89}}, "charge_e": -1.64, "volume_Å³": 20.8, "moment_μB": 0.0, "atoms_near": "Si -1.35 2.02 -0.13; Ta -2.30 -0.32 0.87; Ta 1.88 -1.49 0.75; W 1.87 1.09 -1.34; Si 0.79 0.01 2.52; Si 1.07 -1.31 -2.31; Ta -1.39 0.45 -2.50; Ta -0.77 -2.81 -0.94; Ta 0.37 2.71 1.72; W -0.77 -2.17 2.27; Ta 2.86 1.16 1.23"}, "moving_most_across_the_top": "the guest", "at_the_end": {"neighbours": {"Si": {"count": 2, "shortest_Å": 2.29, "mean_Å": 2.39}, "Ta": {"count": 7, "shortest_Å": 2.47, "mean_Å": 2.86}, "W": {"count": 2, "shortest_Å": 2.9, "mean_Å": 3.02}}, "charge_e": -1.91, "volume_Å³": 20.5, "moment_μB": 0.0}, "jump_Å": 3.04, "neighbours_left_behind": 6, "other_atoms_that_moved_over_1_Å": [], "band": [[0.0, 0.0], [0.2, 0.19], [0.6, 0.48], [0.9, 1.11], [1.5, 1.5], [2.0, 1.22], [2.4, 0.84], [2.5, 0.87], [2.8, 0.66], [3.0, 0.47]], "other_bands'_tops_eV": ["1.50", "1.53", "1.54", "1.88", "1.89 (unfinished)"], "moved_with_spin": false, "rise_in_the_cell's_pressure_from_start_to_top_GPa": 0.55}}, {"cell": 3, "doubts": ["Some of these results are doubtful; see the notes after them."], "solution_energy_eV": {"r²SCAN": -0.67, "PBEsol": -0.77, "RPBE": -0.63}, "barrier_eV": {"r²SCAN": 1.12, "PBEsol": 1.16, "RPBE": 1.18}, "top_over_the_element_eV": {"r²SCAN": 0.45, "PBEsol": 0.39, "RPBE": 0.55}, "end_over_start_eV": {"r²SCAN": 0.84, "PBEsol": 0.91, "RPBE": 0.84}, "log10_of_the_hop's_rate_per_s": {"100 °C": {"r²SCAN": -2.3, "PBEsol": -2.8, "RPBE": -3.0, "spread": 0.7}, "400 °C": {"r²SCAN": 4.7, "PBEsol": 4.4, "RPBE": 4.3, "spread": 0.4}}, "host_settled_by_eV": {"r²SCAN": 0.33}, "in_r²SCAN": {"start's_distance_from_the_void_Å": 1.2, "at_the_start": {"neighbours": {"Si": {"count": 3, "shortest_Å": 2.71, "mean_Å": 2.77}, "Ta": {"count": 5, "shortest_Å": 2.54, "mean_Å": 2.72}, "W": {"count": 2, "shortest_Å": 2.97, "mean_Å": 3.06}}, "charge_e": -1.55, "volume_Å³": 21.3, "moment_μB": 0.0, "atoms_near": "Ta 1.43 1.06 -1.81; Ta -2.41 0.76 0.43; Ta 0.67 -1.48 2.06; Ta 0.58 -2.48 -0.85; Si -1.89 -1.28 -1.47; Si -0.72 2.61 -0.53; Si 1.48 2.34 0.56; W 2.88 -0.70 0.23; W -1.35 1.21 -2.58; Ta -0.19 1.85 2.60; Si -1.41 -0.34 3.20; Si 2.13 0.66 2.76"}, "host_atoms_displaced_over_1_Å_at_the_start": {}, "rise_in_the_cell's_pressure_on_insertion_GPa": 1.68, "estimated_change_at_a_relaxed_volume_eV": {"solution_energy": -0.08, "barrier": 0.01}, "at_the_top": {"neighbours": {"Si": {"count": 2, "shortest_Å": 2.25, "mean_Å": 2.31}, "Ta": {"count": 5, "shortest_Å": 2.58, "mean_Å": 2.81}, "W": {"count": 2, "shortest_Å": 2.7, "mean_Å": 2.8}}, "charge_e": -2.06, "volume_Å³": 22.1, "moment_μB": 0.0, "atoms_near": "Si 2.00 0.38 0.95; Si -1.96 0.43 -1.27; Ta -1.91 -1.52 0.83; Ta 1.91 -0.97 -1.47; W -1.96 1.49 1.13; Ta 1.25 2.12 -1.46; W -0.74 -1.39 -2.44; Ta 0.17 -0.06 2.92; Ta 0.54 2.58 1.59"}, "moving_most_across_the_top": "Ta, 2.6 Å from the guest", "at_the_end": {"neighbours": {"Si": {"count": 2, "shortest_Å": 2.3, "mean_Å": 2.39}, "Ta": {"count": 5, "shortest_Å": 2.61, "mean_Å": 2.82}, "W": {"count": 3, "shortest_Å": 2.52, "mean_Å": 2.77}}, "charge_e": -1.99, "volume_Å³": 21.0, "moment_μB": 0.0}, "jump_Å": 2.56, "neighbours_left_behind": 4, "other_atoms_that_moved_over_1_Å": ["Si 2.3", "Ta 1.4", "Ta 1.0"], "band": [[0.0, 0.0], [0.2, 0.1], [0.3, 0.36], [0.3, 0.42], [0.5, 0.32], [0.9, 0.75], [1.6, 0.84], [2.0], [2.3, 0.87], [2.5, 0.76], [2.6, 0.74]], "other_bands'_tops_eV": ["1.22", "1.49", "2.10", "1.98 (unfinished)", "1.98 (unfinished)"], "moved_with_spin": false, "rise_in_the_cell's_pressure_from_start_to_top_GPa": -0.06}, "notes_on_the_results": {"doubts": ["The host settled by 0.3 eV around this guest, so its cell is no longer quite the one that other guests met."]}}, {"cell": 3, "doubts": ["Some of these results are doubtful; see the notes after them."], "solution_energy_eV": {"r²SCAN": -0.4, "PBEsol": -0.38, "RPBE": -0.3}, "barrier_eV": {"r²SCAN": 1.67, "PBEsol": 1.55, "RPBE": 1.48}, "top_over_the_element_eV": {"r²SCAN": 1.26, "PBEsol": 1.17, "RPBE": 1.17}, "end_over_start_eV": {"r²SCAN": 0.66, "PBEsol": 0.58, "RPBE": 0.49}, "log10_of_the_hop's_rate_per_s": {"100 °C": {"r²SCAN": -9.6, "PBEsol": -8.0, "RPBE": -7.0, "spread": 2.6}, "400 °C": {"r²SCAN": 0.7, "PBEsol": 1.6, "RPBE": 2.1, "spread": 1.4}}, "host_settled_by_eV": {"r²SCAN": 0.33}, "in_r²SCAN": {"start's_distance_from_the_void_Å": 0.7, "at_the_start": {"neighbours": {"Si": {"count": 3, "shortest_Å": 2.26, "mean_Å": 2.36}, "Ta": {"count": 5, "shortest_Å": 2.55, "mean_Å": 2.93}, "W": {"count": 3, "shortest_Å": 2.89, "mean_Å": 3.03}}, "charge_e": -2.04, "volume_Å³": 20.8, "moment_μB": 0.0, "atoms_near": "Si 0.31 -0.34 -2.22; Si 0.14 2.22 0.79; Si 0.50 0.26 2.38; Ta 1.35 -2.00 0.82; Ta -2.06 0.18 1.72; W -2.42 -0.15 -1.58; W 1.93 1.87 -1.12; Ta -0.80 2.08 -1.95; Ta -1.70 -2.51 -0.06; W 3.02 0.40 1.24; Ta 2.98 -0.70 -1.52; W 0.75 -2.96 -1.65"}, "host_atoms_displaced_over_1_Å_at_the_start": {"Ta": 1}, "rise_in_the_cell's_pressure_on_insertion_GPa": 1.86, "estimated_change_at_a_relaxed_volume_eV": {"solution_energy": -0.1, "barrier": -0.05}, "at_the_top": {"neighbours": {"Si": {"count": 2, "shortest_Å": 2.33, "mean_Å": 2.59}, "Ta": {"count": 5, "shortest_Å": 2.65, "mean_Å": 2.93}, "W": {"count": 4, "shortest_Å": 2.53, "mean_Å": 2.81}}, "charge_e": -1.6, "volume_Å³": 20.3, "moment_μB": 0.0, "atoms_near": "Si 2.20 -0.28 -0.73; W -2.52 0.20 -0.13; Ta -0.86 2.50 -0.13; Ta 1.34 -0.94 2.12; W 0.85 -2.61 -0.09; Si -1.08 0.77 -2.52; W -1.49 -2.05 -1.35; Ta 0.85 -1.18 -2.54; Ta -1.58 -2.07 1.50; W 2.08 2.21 0.53; Si 0.31 2.30 2.28; Ta 1.62 1.56 -2.56; Ta -1.70 0.58 3.11"}, "moving_most_across_the_top": "Si, 2.3 Å from the guest", "at_the_end": {"neighbours": {"Si": {"count": 2, "shortest_Å": 2.61, "mean_Å": 2.73}, "Ta": {"count": 6, "shortest_Å": 2.65, "mean_Å": 2.96}, "W": {"count": 4, "shortest_Å": 2.75, "mean_Å": 2.89}}, "charge_e": -1.4, "volume_Å³": 20.9, "moment_μB": 0.0}, "jump_Å": 1.85, "neighbours_left_behind": 4, "other_atoms_that_moved_over_1_Å": ["Si 2.6"], "band": [[0.0, 0.0], [0.2, 0.23], [0.4, 0.86], [0.7, 1.29], [1.1, 1.3], [1.3, 1.32], [1.6, 1.44], [1.7, 1.6], [1.8, 1.33], [1.9, 0.87], [1.9, 0.57]], "other_bands'_tops_eV": ["2.19", "2.77", "2.43 (unfinished)", "2.44 (unfinished)", "2.47 (unfinished)", "2.95 (unfinished)"], "moved_with_spin": false, "rise_in_the_cell's_pressure_from_start_to_top_GPa": 0.48}, "notes_on_the_results": {"doubts": ["The host settled by 0.3 eV around this guest, so its cell is no longer quite the one that other guests met."]}}], "run_times": ["a search for paths on the learned potential PET-MAD-S 1.6 (101 atoms): 1,936 s on 16 vCPUs (Intel Xeon).", "r²SCAN relaxations and elastic bands in our DFT code, for a guest in a void, 18 runs (101 atoms): 21 to 136 s each on one H100.", "searches for saddles and their ends with a learned potential, and not DFT, 7 runs (101 atoms): 40 to 94 s each on one shared H100.", "a search for paths on the learned potential PET-MAD-S 1.6, 3 runs (101 atoms): 1,097 to 2,887 s each on 4 vCPUs (AMD EPYC, AMD EPYC 9755, Intel Xeon).", "searches for lower electronic states, and single points in r²SCAN, PBEsol and RPBE, in our DFT code, 8 runs (100 to 101 atoms): 45 to 175 s each on one H100.", "r²SCAN relaxation of an element's crystal in our DFT code (1 atoms): 10 s on 8 vCPUs (AMD EPYC).", "PBEsol relaxation of an element's crystal in our DFT code (1 atoms): 7 s on 8 vCPUs (AMD EPYC).", "RPBE relaxation of an element's crystal in our DFT code (1 atoms): 7 s on 8 vCPUs (AMD EPYC).", "searches for lower electronic states, and single points in r²SCAN, PBEsol and RPBE, in our DFT code, 3 runs (100 atoms): 1,414 to 1,726 s each on 16 vCPUs (AMD EPYC)."]}